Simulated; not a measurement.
{"formula": "Ca2Pd3Bi2", "space_group": "C2/m", "property": "plasma frequency and Fermi velocity", "method": {"name": "r²SCAN", "program": "The DFT code and BoltzTraP2 26.3.1", "known_error": "In our tests on 28 metals, its plasma frequencies missed the measured ones by 13% in the median and were mostly too high, most of all in the magnets Fe and FeSn, at 1.7 and 2.6 times the measured."}, "notes": ["BoltzTraP2 interpolated the bands from 1016 irreducible k-points. The sums over the Fermi surface are at 300 K, without spin–orbit coupling. The plasma frequency is Drude's, unscreened. All electrons are taken to have one mean free path λ, which isn't calculated. Correlations that make electrons heavier are left out."], "values": {"plasma_frequency_eV": 3.75, "rms_fermi_velocity_1e5_m_per_s": 5.33, "resistivity_times_mean_free_path_1e-16_ohm_m2": 19.9, "lowest_plasma_frequency_eV": 2.58, "highest_plasma_frequency_eV": 4.69, "resistivity_times_mean_free_path_along_best_axis_1e-16_ohm_m2": 13.7, "resistivity_times_mean_free_path_along_worst_axis_1e-16_ohm_m2": 38.6}, "structure": {"cell": {"a": 11.253, "b": 4.401, "c": 7.066, "beta": 112.74}, "sites": [["Ca", "4i", 0.3742, 0, 0.2526], ["Pd", "2a", 0, 0, 0], ["Pd", "4i", 0.1024, 0, 0.431], ["Bi", "4i", 0.3443, 0, 0.7654]], "relaxed_in": "r²SCAN", "starting_structure": "a calculated one from the Alexandria database"}, "ground_state": {"method": "r²SCAN", "program": "dft", "energy_above_hull_meV_per_atom": 72, "magnetic_order": "none"}, "notes_on_the_results": {"notes": ["The plasma frequency is 4.69 eV along b, 3.68 at 23° from [101] and 2.58 at 5° from [10−1], with a root mean square of 3.75. On their own k-mesh, these sums have 0.44 states per eV and atom at the Fermi level.", "The resistivity times λ is 13.7 × 10⁻¹⁶ Ω m² along b, 19.3 at 20° from [101] and 38.6 at 8° from [10−1], with a harmonic mean of 19.9."]}, "run_times": {"this_property": ["r²SCAN single point with band energies, 5 runs (7 atoms, 288 k-points): from 11 s (bands at 144 k-points) to 19 s (bands at 349 k-points) on 16 vCPUs (AMD EPYC), summing to 80 s.", "BoltzTraP2, band interpolation and Boltzmann transport, 3 runs (7 atoms, 5 bands): from 5 s (144 irreducible k-points) to 9 s (1,016 irreducible k-points) on 4 vCPUs (Intel Xeon), summing to 19 s.", "Together these used 23 vCPU-minutes."]}}